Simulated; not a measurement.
{"step": "Mo((CH3)3CN)(N(CH3)2)* → Mo(N(CH3)2)* + (CH3)3CN*", "face": "β-Mo₂N(001)", "about": "Part of a network of reactions for the thermal atomic layer deposition of Mo2N on itself. The slab was cut from the crystal at rev-vdW-DF2's lattice (a = 4.244, c = 7.987 Å), and is 10.3 Å thick, with its lowest 67% of atoms held and Mo and N outermost. In rev-vdW-DF2 it had the lowest surface energy of 12 endings with the film's own formula, of 8 low-index faces that aren't polar, each in its smallest cell. In rev-vdW-DF2's tests of this slab with Cl, CO and an adatom, a finer k-mesh than the energies' moved an energy of adsorption by up to 0.03 eV (1.3%), a wider cell (where the site was the same) by 0.01 eV (0.4%), and more held layers by 0.01 eV (0.6%), where the percentages are of those energies' mean size. In rev-vdW-DF2 3.5% of the bulk crystal's phonon modes are imaginary, down to 125i cm⁻¹, so it may distort, though this slab didn't. By that functional's static energies this ending would take up more N wherever the film is stable, so a lone fragment here binds to a face that would probably be partly covered. Vibrations are taken on a rigid slab, so by the reduced mass the stretch of a bond to one of its N, other than H's, can be a quarter or more too low. The film is taken to be this form of the crystal, though it may grow in another, or be amorphous.", "method": "Plane-wave PAW DFT in our DFT code. rev-vdW-DF2 made the structures and vibrations, from starts that learned potentials proposed, and r²SCAN+rVV10, optB88-vdW and RPBE are single points on those structures. optB88-vdW is close kin to rev-vdW-DF2, so their agreement shows little, and RPBE has no dispersion, so it binds large fragments too weakly. A star marks what is adsorbed. Each fragment is alone in its cell on a clean face, where a film that grows is crowded and rough. Energies are electronic, with no zero-point energy unless they say so. The slab is Mo72N36, with its lowest 72 atoms held, in a cell of 1.08 nm² by 27.5 Å, with a dipole correction. Its k-mesh is 2×2 shifted for structures and 3×3 shifted for energies, which are extrapolated from a Gaussian smearing of 0.2 eV. Each energy had a search for lower electronic states. rev-vdW-DF2's also tested for a magnet, and the other methods have spin only where it found one. Wavenumbers are with the slab held still, so by the reduced mass the stretch of a bond to one of its atoms is too low, by up to about half where that atom is much the lighter. Reactants and products are each at their lowest found, and apart, from runs that aren't among those timed here. Atoms count as bonded within 1.22 times the sum of their covalent radii plus 0.1 Å, and hollows of different stacking aren't told apart.", "search": "The learned potential PET-MAD began 18 scans and 40 guesses with the bonds half made, and refined the lowest, which it also tried at 24 other places. Another learned potential climbed from 32 copies of the lowest tops. DFT tried 4 of the lowest paths, and a lower one may exist. Moves between sites and conformers are taken to be faster than the step. One calculator jumped between all these structures, which is the likely cause of any warning on its trajectory's energy.", "known_errors": ["Against 15 barriers of small molecules on Ru, Rh, Ir and NiAl, derived from measurements (three are those of functionals that match molecular beams, one of them RPBE), the mean absolute error was 0.41 eV (46% of the mean size) in rev-vdW-DF2, 0.50 (55%) in r²SCAN+rVV10, 0.35 (39%) in optB88-vdW and 0.16 (18%) in RPBE. On average rev-vdW-DF2 put the 7 from the gas 0.56 eV (77%) too low, the 5 splittings on the surface 0.29 eV (31%) too low and the 3 recombinations 0.28 eV (22%) too high. In rev-vdW-DF2, 29 differences between them of over 0.2 eV (0.87 on average) were 58% off, and 86% had the right sign. So rev-vdW-DF2 missed our pass mark (0.2 eV and 25%, with differences under 50% off and 85% right in sign). RPBE met it. Trends between faces are barely tested. No measured case had a halogen, a precursor or a large ligand, or was on Mo or a silicide.", "In all 26 whole reactions that were checked against tabulated enthalpies (of metal halides, carbonyls and RuO₄), all four methods put the way from the gaseous precursor to the film too far uphill, by a mean 1.6 to 1.9 eV a molecule (47% to 57% of the mean size). Their spread doesn't show this error, and how it's shared among the steps is unknown.", "A random 162 steps were searched again on PET-MAD alone, about three times as hard and from another seed. In rev-vdW-DF2 its top was over 0.1 eV lower (about 14% of a typical barrier) in 24, and that much higher in 11. Only 10 of the lower ones were converged saddles that lead to the products, and those were at most 0.5 eV lower.", "As a test of the program alone, VASP made r²SCAN+rVV10 single points on the same structures for 1099 steps of smaller fragments without spin. Its barriers differed from our DFT code's by a mean 0.004 eV (0.6% of their mean size), and by at most 0.03."], "top_above_the_reactants_eV": {"rev-vdW-DF2": 1.61, "r²SCAN+rVV10": 1.66, "optB88-vdW": 1.58, "RPBE": 1.78, "range": "0.20 eV, 12% of their mean size (0.08 eV without RPBE)"}, "reaction_energy_eV": {"rev-vdW-DF2": 0.95, "r²SCAN+rVV10": 1.13, "optB88-vdW": 0.94, "RPBE": 1.11, "range": "0.19 eV, 18% of their mean size (0.19 eV without RPBE)", "signs": "agree"}, "rates": {"about": "By transition-state theory, at kT/h over the highest in free energy of the top and the two sides, with no tunnelling, diffusion or count of equivalent paths. Where two fragments meet, a constant is per site, and is to be multiplied by both coverages. The adsorbate's atoms vibrate harmonically on a rigid slab, with imaginary modes and those under 50 cm⁻¹ raised to that, which understates the entropy of what is loosely bound.", "°C": [200, 300, 400], "forward": {"rev-vdW-DF2_zero_point_change_to_the_top_eV": -0.07, "rev-vdW-DF2_prefactor_over_the_top_at_300_°C_per_s": "5.3e+12", "log10_rate_constant_per_s": {"rev-vdW-DF2": [-3.7, -0.8, 1.2], "r²SCAN+rVV10": [-4.2, -1.2, 0.9], "optB88-vdW": [-3.4, -0.5, 1.5], "RPBE": [-5.5, -2.3, 0.0], "range": [2.1, 1.8, 1.5], "range_without_RPBE": [0.8, 0.7, 0.6]}}, "backward": {"rev-vdW-DF2_zero_point_change_to_the_top_eV": -0.06, "rev-vdW-DF2_prefactor_over_the_top_at_300_°C_per_s": "4.3e+12", "log10_rate_constant_per_s": {"rev-vdW-DF2": [6.3, 7.4, 8.2], "r²SCAN+rVV10": [7.6, 8.5, 9.1], "optB88-vdW": [6.5, 7.6, 8.3], "RPBE": [6.2, 7.3, 8.1], "range": [1.4, 1.2, 1.0], "range_without_RPBE": [1.3, 1.1, 0.9]}}}, "in_rev-vdW-DF2": {"apart": {"Mo((CH3)3CN)(N(CH3)2)*": "Mo to 4 Mo; N to 1 Mo (×2)", "Mo(N(CH3)2)*": "Mo to 4 Mo; N to 1 Mo", "(CH3)3CN*": "N to 4 Mo"}, "along_the_path": {"before": {"eV_against_the_top_on_the_structures_mesh": -0.28, "parting_Mo1–C11_Å": 2.93, "bonded": "Mo to 4 Mo and 1 N; N to 4 Mo; N to 1 Mo"}, "top": {"eV_against_the_top_on_the_structures_mesh": 0.0, "parting_Mo1–C11_Å": 2.99, "bonded": "Mo to 4 Mo and 1 N; N to 4 Mo"}, "after": {"eV_against_the_top_on_the_structures_mesh": -0.15, "parting_Mo1–C11_Å": 3.09, "bonded": "Mo to 3 Mo and 1 N; N to 4 Mo"}}, "at_the_top": {"bonds_to_the_slab_Å": {"Mo1–N(s)": [2.03], "Mo1–Mo(s)": [2.44, 2.49, 3.26, 3.35], "N15–Mo(s)": [2.26, 2.27, 2.3, 2.34]}, "own_bonds_Å": {"C2–C6": 1.53, "C6–C7": 1.54, "C6–C11": 1.53, "C6–N15": 1.51, "Mo1–N20": 2.03, "C16–N20": 1.46, "N20–C21": 1.45}, "bader_charge_e": -0.81, "bader_charges_e": {"Mo1": 0.66, "C2": -0.0, "C6": 0.33, "C7": -0.01, "C11": -0.02, "N15": -1.18, "C16": 0.32, "N20": -1.09, "C21": 0.34}, "work_function_eV": {"clean": 4.15, "with_it": 3.28}, "d_band_centre_of_the_bonded_atoms_when_clean_eV": -0.3, "largest_move_of_a_slab_atom_Å": 0.33, "wavenumbers_cm-1": "72i 49 67 85 88 107 115 136 169 197 218 220 233 253 257 281 303 308 311 316 354 374 468 494 515 529 743 846 885 896 919 928 995 1006 1022 1038 1089 1130 1136 1195 1202 1209 1303 1335 1350 1359 1378 1395 1398 1414 1417 1418 1425 1432 1440 1443 1454 2536 2813 2847 2888 2891 2892 2896 2904 2960 2964 2977 2999 3000 3000 3002", "structure_Å": "Mo1 0.00 0.00 1.54; C2 4.60 1.25 2.89; H3 5.59 1.33 2.39; H4 4.78 1.23 3.98; H5 4.02 2.15 2.64; C6 3.87 -0.02 2.43; C7 4.70 -1.25 2.83; H8 4.88 -1.27 3.91; H9 5.69 -1.24 2.33; H10 4.18 -2.18 2.55; C11 2.52 -0.09 3.15; H12 2.65 -0.10 4.25; H13 1.98 -1.01 2.86; H14 1.92 0.81 2.90; N15 3.70 0.01 0.93; C16 -0.99 -2.41 3.18; H17 0.08 -2.62 3.07; H18 -1.24 -2.40 4.26; H19 -1.54 -3.25 2.71; N20 -1.34 -1.13 2.56; C21 -2.76 -0.88 2.66; H22 -3.36 -1.59 2.01; H23 -3.12 -1.05 3.69; H24 -3.00 0.15 2.36; Mo(s) -0.78 1.49 -0.23; Mo(s) 2.33 -1.39 -0.27; N(s) 0.85 0.04 -0.30; Mo(s) 2.43 1.49 -0.22; Mo(s) -0.90 -1.53 -0.20; Mo(s) 5.15 1.40 -0.28; Mo(s) 5.05 -1.38 -0.24"}}, "doubts": ["Some of these results are doubtful; see the notes after them."], "notes_on_the_results": {"doubts": ["Mo((CH3)3CN)(N(CH3)2)* had the program's warning on its electronic state: density in vacuum."]}, "run_times": ["a search for a fragment's poses with the learned potential PET-MAD (132 atoms): 1,685 s on 16 vCPUs (Intel Xeon).", "a search for a step's saddles with the learned potential PET-MAD (132 atoms): 1,891 s on 16 vCPUs (Intel Xeon).", "rev-vdW-DF2 search for a saddle and its ends in our DFT code, with the learned potential PET-MAD choosing the steps, 3 runs (132 atoms): 672 to 5,936 s each on 16 vCPUs (AMD EPYC, Intel Xeon).", "rev-vdW-DF2 relaxation of a slab in our DFT code (108 atoms): 56 s on 16 vCPUs (AMD EPYC).", "rev-vdW-DF2 single point on a slab in our DFT code, with a search for lower electronic states, 3 runs (108 to 132 atoms): 31 to 1,487 s each on 16 vCPUs (AMD EPYC, Intel Xeon).", "r²SCAN+rVV10 single point on a slab in our DFT code, with a search for lower electronic states, 2 runs (108 to 132 atoms): 227 to 289 s each on 16 vCPUs (AMD EPYC).", "optB88-vdW single point on a slab in our DFT code, with a search for lower electronic states, 2 runs (108 to 132 atoms): 77 to 95 s each on 16 vCPUs (AMD EPYC, Intel Xeon).", "RPBE single point on a slab in our DFT code, with a search for lower electronic states, 2 runs (108 to 132 atoms): 79 to 122 s each on 16 vCPUs (AMD EPYC, Intel Xeon).", "searches for saddles and their ends with a learned potential, and not DFT (132 atoms): 25 s on one shared H100.", "rev-vdW-DF2 force constants of an adsorbate by finite differences in our DFT code, 4 runs (132 atoms): 949 to 2,416 s each on 16 vCPUs (Intel Xeon)."]}